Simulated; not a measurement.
{"film": "amorphous Sn–Zn oxide (Sn:Zn = 2:1)", "defect": "one added H", "series": "Added H atoms in amorphous Sn–Zn oxide (Sn:Zn = 2:1), from site to site", "method": "Plane-wave PAW DFT in our DFT code, at the one k-point (¼, ¼, ¼) and at the film's own fixed lattice. r²SCAN found the structures, with the middle of a smooth cutoff at 330 eV in the searches and then at 540 eV. HSE06, DD-PBE0 and HISS are single points at those structures, at 510 eV. DD-PBE0 has 1/ε∞ = 0.261 of exact exchange, by the film's calculated ε∞, and HISS is a double range-separated hybrid. An even number of electrons was relaxed without spin, and then tested for a lower magnetic state in r²SCAN, but in the hybrids only at saddles with a narrow gap. \"HSE06, relaxed\" is no single point, but has each structure converged again in HSE06. At each charge DFT relaxed starting structures about the site, and for a full shell that stayed there a learned potential proposed more. The lowest form at the site was taken, which needn't be the lowest in the cell. Where hops were searched, it then settled, step by step, into any lower minimum that it reaches with its electrons kept, either over less than 0.2 eV or, if that minimum is no hop away, by a way no higher than its lowest hop. Values are for the settled form unless they say otherwise. H was searched throughout one sphere, of radius 3.5 Å about an O, so its forms lie at different places. At +1 it's a hydroxyl. At −1 it was searched as H⁻ on metal, and separately as a hydroxyl beside two electrons that metals trap within 4.2 Å of the H, and a level takes the lower of those in each method unless it says otherwise. That second search mostly began by drawing two metals together as the O between them made way, or by making room for a lone pair on any Sn, Sb or Ge. It had no learned potential, hops or settling, so how fast its form arises is unknown, and charge 0 wasn't started from it. A formation energy has the Fermi level at the conduction edge, counts O from ½O₂ and H from ½H₂ at rest, and has Kumagai and Oba's correction for a charge's images. A level (q/q′) is the Fermi level at which those charges tie. Levels are counted from the same method's conduction edge in the perfect cell, with its atoms at rest, so a negative one is in the gap and a positive one in the band. That edge is at Γ, from a 2×2×2 mesh. Electrons that spread over more than a quarter of the atoms are the band's, and give no value. Atoms' shares and charges, lengths and harmonic wavenumbers are r²SCAN's. A free energy adds the ideal gas and three modes for each atom that comes or goes, and no other change in the film's vibrations or edges. To see whether the glass itself had relaxed, each full shell's form was undone, with any missing O put back in the best of up to 25 holes. A form one hop away wasn't, and may include such a gain. It's the end of one of the lowest few hops, and others may end lower. A metal counts as bonded to O and to H within 2.6 and 2.35 Å for Sn and 2.5 and 2.25 Å for Zn. A bond to O is broken or made if it passes that by 0.15 Å on both sides. Coordinates are in Å from the O, the vacant site, the H or the middle of two H.", "film's_making": "The film is modelled by 6 cubic and periodic cells of 152 atoms, with no surface and no hydrogen of their own. They're fully oxidised (Sn at +4, Zn at +2), so no cation dopes them, and they have no carriers. A learned potential cooled each from a melt, at 30 K/ps from 1,900 to 700 K, at no pressure. Its cations began mixed at random, and cells so small can't show whether they would separate. r²SCAN relaxed the cells to zero pressure, though a cube keeps a shear stress, mostly of 1 to 2 GPa, and aged them: it put a vacancy (neutral, and +2) or a proton at each O, or a hydride beside each metal atom, relaxed, undid that and relaxed again, and kept forms that were over 0.04 eV lower with no O–O or metal–metal bond. A wider search can still find lower ones. A sputtered or ALD film isn't made so, and its structure may differ.", "known_errors": "A random sample of defects was repeated, across some tens of amorphous oxides of In or Sn with various other cations. At the same structures, 34 r²SCAN levels differed in VASP by 0.03 eV, and 70 formation energies by 0.05 (root mean squares; 2 and 4% of the gap). From each method's conduction edge, 136 levels lay on average 0.53 eV higher in r²SCAN than in the RPA with G₀W₀'s edge, and 0.38 higher in HSE06 (20 and 14% of G₀W₀'s gap). DD-PBE0's and HISS's differed from the RPA's by 2 and 4% of it (root mean squares), though their gaps are 19 and 23% wider. None of those was a one-electron level, or that of a hydroxyl's own search. At 16 sites in ten oxides with other cations than In, Ga and Zn, about 50% more starts were added to r²SCAN's search for a hydroxyl at −1. Fourteen kept their energy within 0.05 eV. One came out 0.09 eV higher, and one 0.74 lower, which lowers its level by about a third of r²SCAN's gap. The following tests are of the same methods in amorphous In–Ga–Zn oxides. At 34 sites r²SCAN's search was repeated with twice the effort and another seed. Of their 60 forms, 49 kept their energy within 0.05 eV. Seven came out lower, by up to 0.4 eV (about 30% of r²SCAN's gap), and four higher, by up to 0.75. Forms in five compositions were relaxed again in cells eight times as large, in r²SCAN at the lower cutoff and with no new search. Some bare vacancies then gave their electrons to the band, and fell by 0.4 to 1.5 eV (30% of r²SCAN's gap or more), so the small cell can hold forms that a film wouldn't. They were all three neutral ones whose filled level lay within 0.3 eV of the conduction edge, three of 13 from there to 0.7, and seven of nine at +1 within 0.6, but none of 13 deeper forms. With electrons kept at the defect, 39 levels moved by 0.05 eV (root mean square; 4% of that gap), and 81 formation energies by 0.06, but 20 others, in which more than five atoms move over 0.5 Å, by 0.18 (15%). Those tests were made before the hydroxyl was searched at −1. With about twice the starts its energy stayed within 0.05 eV at 17 of 24 sites, fell at six, by up to 0.3 eV (about 25% of r²SCAN's gap), and rose at one, by 0.4. A site then also starts from the whole cell's other minima, which lowered about one in eight, by a median of 0.3 eV and up to 1.2. Others may be missed by as much. In cells eight times as large, 20 forms with two electrons trapped beside one H were relaxed again too. Five of the nine whose filled level lay over r²SCAN's conduction edge or within 0.3 eV of it gave them to the band, but none of 11 deeper ones. With their electrons kept, their levels moved by 0.05 eV (root mean square; 3% of r²SCAN's gap). With the hydroxyl, 13 r²SCAN levels differed in VASP by 0.02 eV (2% of the gap), and 11 lay on average 0.57 eV over the RPA's, HSE06's 0.36 over, DD-PBE0's 0.04 under and HISS's 0.06 over (19, 12, 1 and 2% of G₀W₀'s gap). The correction for images puts its whole charge at the H, which by a model of two point charges lowers its level by about 0.02 eV.", "lab_check": "Nothing that this method gives for defects in this film has been checked against measurements. Against six measured amorphous oxides with Sn or Mg, HSE06's gaps were on average 31% too narrow, and HISS's and DD-PBE0's 12 and 15% off (root mean squares). What follows is of the same method in oxides of In, Ga and Zn alone. We found no measured thermodynamic level or formation energy of this defect in an amorphous film, so those and their trends with composition are unchecked. r²SCAN and HSE06 make H a shallow donor in crystalline ZnO, In₂O₃ and β-Ga₂O₃, as H or muonium is observed to be, while DD-PBE0 and HISS put its (+1/−1) level 0.3 eV under β-Ga₂O₃'s conduction edge. In dense amorphous InGaZnO₄ each method makes the lowest H⁺ stabler than the lowest H⁻ up to the conduction edge, in all eight cells, and in HSE06 no neutral atom was stable at any of 58 sites, as measured carriers and muons imply. A hydroxyl beside two trapped electrons, which was searched after that check, is stabler than the cell's lowest H⁺ at the edge in one of them in DD-PBE0 and HISS, and in none in r²SCAN or HSE06. With no bar set, H⁻'s filled level there (at the 50 or so sites where it stood out from the valence band) was on average 27% shallower in HSE06 than a measured state that grows with H but may be OH's, and 3 to 6% deeper in HISS and DD-PBE0. Five of hydrogen's harmonic wavenumbers in crystalline ZnO and In₂O₃ were 5.3% from measured ones in r²SCAN (root mean square, with the stretches' anharmonicity taken out), which just misses our bar of 5%. HSE06's gap of amorphous InGaZnO₄ is 21% under measured ones, and DD-PBE0's and HISS's are 8 to 9% over.", "cell": {"atoms": "Sn38 Zn19 O95", "side_Å": 12.38, "film's_density_g/cm³": 6.33}, "site": "cell 6, site 85, an O that was chosen at random, apart from its cell's others", "cell's_gap_eV": {"r²SCAN": 1.19}, "calculated_static_permittivity_in_the_correction": 14.4, "charges": [{"charge": "+1", "starting_structures": "59, of which 15 went to another place or bonding", "hydrogen_is": "a hydroxyl", "hydrogen": [{"nearest_O_Å": 0.996, "next_O_Å": 1.65, "between_those_O_Å": 2.6, "nearest_O's_metals": "Sn at 2.01 Å (6 O), Sn at 2.05 Å (6 O)", "Bader_charge_e": 0.64}], "from_the_chosen_site_Å": 3.07, "film's_change": {"furthest_move": "Zn by 0.42 Å", "bonds_broken": "1 Zn–O", "bonds_made": "1 Sn–O"}, "atoms_within_3.5_Å_xyz": "H 0.00 0.00 0.00; O -0.93 -0.33 0.11; O 1.54 0.43 0.42; O -0.66 2.29 0.08; Zn 1.35 -1.07 1.83; Sn -1.97 1.15 1.08; Sn -1.08 -2.22 -0.55; O 0.85 -2.39 0.45; O 1.65 -1.11 -1.97; Sn 1.22 2.33 0.99; O -0.17 1.44 2.53; O -1.00 -1.39 -2.52; O 0.51 1.72 -2.56; Sn 3.02 -0.15 -0.81; O -0.29 -1.58 2.73; Sn 0.47 -0.21 -3.32", "H's_wavenumbers_cm⁻¹": [3080, 1309, 778], "formation_energy_eV": {"r²SCAN": -1.13}, "of_which_the_images'_correction_in_r²SCAN_eV": 0.1}, {"charge": "0", "searched_without": "any start from the hydroxyl beside trapped electrons, which with one electron may be a form too, and the lowest", "starting_structures": "2, of which 2 gave electrons to the conduction band", "no_form": "r²SCAN found none here, and the hybrids weren't tried."}, {"charge": "−1", "searched_as": "H⁻ on metal", "starting_structures": "45, of which 6 went to another place or bonding and 20 gave electrons to the conduction band", "hydrogen_is": "H on metal", "hydrogen": [{"nearest_O_Å": 2.48, "its_metals": "Sn at 1.72 Å (5 O)", "Bader_charge_e": -0.33}], "from_the_chosen_site_Å": 3.91, "film's_change": {"furthest_move": "O by 1.22 Å", "move_over_0.5_Å": "2 O", "bonds_broken": "2 Sn–O", "bonds_made": "1 Sn–O"}, "H's_wavenumbers_cm⁻¹": [1891, 743, 658], "highest_filled_Kohn–Sham_level_with_over_8%_on_H,_where_near_or_over_the_valence_edge_eV": {"r²SCAN": -0.98}, "formation_energy_eV": {"r²SCAN": 1.48}, "of_which_the_images'_correction_in_r²SCAN_eV": 0.11, "a_lower_form_one_hop_away": {"hop": "from H on metal to a hydroxyl", "barrier_in_r²SCAN_eV": 0.28, "formation_energy_eV": {"r²SCAN": 0.91}}, "to_add_for_a_free_energy_eV": {"for its H, against 0.05 bar of H₂": {"100 °C": 0.32}}}, {"charge": "−1", "searched_as": "a hydroxyl beside two trapped electrons", "starting_structures": "127, of which 18 went to another place or bonding, 72 gave electrons to the conduction band and 7 trapped their charge elsewhere in the film", "hydrogen_is": "a hydroxyl", "hydrogen": [{"nearest_O_Å": 0.969, "next_O_Å": 2.55, "between_those_O_Å": 2.88, "nearest_O's_metals": "Zn at 2.10 Å (4 O), Sn at 2.14 Å (6 O), Zn at 2.32 Å (4 O)", "Bader_charge_e": 0.56}], "trapped_electrons": {"of_the_highest_filled_level": "Sn with 4 O has 28% (and gains 0.87 e)"}, "from_the_chosen_site_Å": 2.93, "film's_change": {"furthest_move": "O by 1.02 Å", "move_over_0.5_Å": "2 O and 2 Zn", "bonds_broken": "3 Sn–O and 2 Zn–O", "bonds_made": "2 Sn–O and 1 Zn–O"}, "atoms_within_3.5_Å_xyz": "H 0.00 0.00 0.00; O 0.91 0.13 -0.32; Zn 2.07 0.27 1.43; Sn 1.32 -1.69 -1.36; O -0.21 -2.52 -0.26; Zn -0.93 2.56 0.26; Zn 1.10 1.89 -1.81; O 0.66 0.61 2.76; O -0.58 -1.44 -2.54; O -2.05 1.79 1.52; O 0.65 3.11 -0.42; Sn -1.42 0.26 2.92; O -2.35 1.98 -1.18; O -3.11 -1.11 -0.44; O 2.77 -1.92 0.07; Zn -3.33 0.80 0.25; O 1.97 -0.36 -2.85", "H's_wavenumbers_cm⁻¹": [3698, 852, 657], "trapped_electrons'_Kohn–Sham_level_eV": {"r²SCAN": 0.36}, "formation_energy_eV": {"r²SCAN": 1.04}, "of_which_the_images'_correction_in_r²SCAN_eV": 0.1, "relaxed_at_+1,_in_r²SCAN_at_the_lower_cutoff": {"over_the_form_given_at_+1_eV": 0.33, "film's_furthest_atom_from_its_first_place_Å": 0.69}}], "level_(+1/−1)_from_the_conduction_edge_eV": {"r²SCAN": 1.09}, "that_level_with_each_form_at_−1_eV": {"searched as H⁻ on metal": {"r²SCAN": 1.3}, "searched as a hydroxyl beside two trapped electrons": {"r²SCAN": 1.09}}, "stable_charge_at_the_conduction_edge,_before_any_hop": {"r²SCAN": "+1"}, "those_methods_agree_on_it": true, "notes": ["In the first form at −1, it settled outside the places or the bonding that were searched, and the values are for where it went.", "In the first form at −1, the film doesn't go back once the defect is undone, but in r²SCAN stays 0.47 eV over where it began.", "HSE06's relaxation of the perfect film moved an atom by 0.7 Å, so its formation energies may include a change of the film's own.", "In the second form at −1, in r²SCAN and HSE06, the highest filled level lies over the conduction edge or within 0.3 eV of it, so in a larger cell the band may take its electrons.", "In the second form at −1, a start whose charge was trapped further off, and so doesn't count as this defect's, lay 0.1 eV lower in the search."], "note_on_the_runs": "A run of rough relaxations has up to four, with the time of all and the steps of the longest.", "run_times": ["rough r²SCAN relaxations of a search, in our DFT code, 69 runs (152 to 153 atoms): 53 to 2,651 s each on 4 vCPUs (AMD EPYC, AMD EPYC 9755, Intel Xeon).", "relaxations with a learned potential, and not DFT, 2 runs (153 atoms): 6 to 15 s each on one shared H100.", "r²SCAN relaxation and single point, in our DFT code, 6 runs (152 to 153 atoms): 135 to 558 s each on 8 vCPUs (AMD EPYC, Intel Xeon).", "single points in HSE06, DD-PBE0, HISS, with the search for lower states, in our DFT code, 4 runs (152 to 153 atoms): 38 to 45 s each on one H100.", "HSE06 relaxation and single point, in our DFT code, 4 runs (152 to 153 atoms): 22 to 51 s each on one H100.", "r²SCAN force constants by finite differences, in our DFT code, 3 runs (153 atoms): 188 to 773 s each on 8 vCPUs (AMD EPYC, Intel Xeon).", "the molecule H₂ in each method, in our DFT code (2 atoms): 115 s on 8 vCPUs (AMD EPYC 9755).", "single points in r²SCAN, HSE06, DD-PBE0, HISS, with the search for lower states, in our DFT code (152 atoms): 123 s on one H100.", "single points in HSE06, with the search for lower states, in our DFT code (152 atoms): 34 s on one H100."]}